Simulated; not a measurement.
{"formula": "Ba2RuH6", "space_group": "Fm-3m", "property": "refractive index and optical absorption", "method": {"name": "r²SCAN by independent particles, moved to HSE06's gap, without excitons, local fields, phonons or spin–orbit coupling", "program": "dft", "known_error": "In our tests on 54 crystals with direct gaps over 1.2 eV, it missed the refractive index measured below the gap by 3% on average, while Abbe numbers were about a quarter too high, and absorption near the edge was often only half the measured."}, "notes": ["If this gap lies between the filled and the empty d levels of Ru, excitations within that shell can absorb light far below it.", "The onsets share the error of HSE06's gap. In our tests on 13 compounds of Ru, Rh or Os without moments, to which it gave under 2.3 eV, HSE06's gap was always wider than the measured one, by 0.35 eV on average.", "The remaining notes are on the crystal's structure and ground state.", "The gap in r²SCAN is typically 20 to 30% too narrow, by our tests."], "caution": "Some of these results are doubtful; see the notes after them.", "structure": {"cell": {"a": 8.031}, "sites": [["Ba", "8c", 0.25, 0.25, 0.25], ["Ru", "4a", 0, 0, 0], ["H", "24e", 0.2151, 0, 0]], "relaxed_in": "r²SCAN", "starting_structure": "a calculated one from the Materials Project"}, "values": {"refractive_index_at_long_wavelengths": 2.04, "electronic_permittivity": 4.16, "refractive_index_at_589_nm": 2.1, "abbe_number": 23, "onset_of_direct_absorption_at_1_per_μm_eV": 3.59, "onset_above_band_gap_eV": 0.39, "onset_of_direct_absorption_at_10_per_μm_eV": 4.76, "direct_absorption_at_589_nm_per_μm": 0, "efficiency_of_an_ideal_solar_cell_0.5_μm_thick_by_direct_absorption_percent": 0.9}, "ground_state": {"method": "r²SCAN", "program": "dft", "energy_above_hull_meV_per_atom": 0, "magnetic_order": "none"}, "notes_on_the_results": {"notes": ["Every transition is moved up by 1.05 eV, which makes the least direct gap 3.43 eV, as in HSE06. The band gap in HSE06 is 3.20 eV, and without phonons nothing is absorbed between the two.", "The transition across r²SCAN's least direct gap, at X, is forbidden or nearly so: its Kane energy 2|p|²/m is under 0.01 eV. The first transition at that point whose mean Kane energy is 1 eV or more lies 1.29 eV higher.", "Up to 10 eV, the mean ε₂, smoothed, has peaks of 6.4 at 6.5 eV and 8.9 at 8.6 eV.", "Sunlight (AM1.5G) offers 1.1 mA/cm² above the band gap of 3.20 eV, of which a film 500 nm thick on a mirror, with no reflection at its front, absorbs 0.3 by direct transitions. With only the radiative loss of a perfect absorber with that gap, a film's efficiency would be 0.9%.", "Spin–orbit coupling, which is left out, narrows the band gap by 0.05 eV, and may move the onsets by as much."]}, "run_times": {"this_property": ["HSE06 single point (9 atoms, 4×4×4 k-mesh): 7 s on 16 vCPUs (AMD EPYC).", "r²SCAN single point with independent-particle optics, 2 runs (9 atoms, 5×5×5 k-mesh): 4 s (1 k-point for the optics, 29 empty bands) and 28 s (44 empty bands) on 4 vCPUs (AMD EPYC).", "Together these used 4.0 vCPU-minutes."]}}